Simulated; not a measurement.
{"formula": "Ca8In2Bi", "space_group": "C2/m", "property": "orbital make-up of the electronic states", "method": {"name": "r²SCAN, with Löwdin's projections of the states", "program": "our DFT code", "known_error": "In our tests on 61 crystals, our DFT code and VASP agreed within 0.05 eV on a centre and 1 point on a share nine times in ten, but another choice of orbitals often changes a share by 10 to 60% of itself, and typically moves a centre by 0.1 eV, or by 0.3 for an early metal's d and 0.7 for a metal's p."}, "notes": ["Our DFT code projects the states on free atoms' orbitals, made orthogonal by Löwdin's method, and our own script averages over energy, so counts and shares are approximate.", "A shell's centre is the mean energy of the middle 80% of its filled states, over all its element's atoms, and its marks are the means around their 10% and 90% points. Its count includes its share of the bonds, so a formally empty shell has one too.", "Energies are from the Fermi level, and states are counted down to −17 eV. A shell may have gaps between its marks, so its centre is a mean and needn't be a level. Weight in a distant band can pull a mark far out, and the centre too.", "Densities of states are of both spins, and are converged to about 5%, except beside narrow peaks and in dips. Those at the Fermi level are averaged over about 0.1 eV, so beside a steep edge they take in its tail.", "The rest of the states lies in shells that aren't named, such as most elements' outer s, or in no orbital, as between the atoms. Most metals' empty p shells aren't projected on, so their neighbours' counts and shares take in part of that weight.", "The empty d shell of Ca is projected on for the shares, and not for the counts.", "The d shell of Ca is wide enough to take in part of the neighbours' states, so its weight at the Fermi level can be too high.", "These states are calculated without spin–orbit coupling, which would split Bi 6p and In 5p."], "caution": "The crystal's structure or ground state is in some doubt; see the notes after the results.", "structure": {"cell": {"a": 19.284, "b": 5.402, "c": 7.65, "beta": 110.23}, "sites": [["Ca", "4i", 0.0974, 0, 0.449], ["Ca", "4i", 0.166, 0, 0.9515], ["Ca", "4i", 0.2953, 0, 0.6979], ["Ca", "4i", 0.4749, 0, 0.2284], ["In", "4i", 0.3198, 0, 0.3044], ["Bi", "2a", 0, 0, 0]], "relaxed_in": "r²SCAN", "starting_structure": "a calculated one from the Alexandria database"}, "values": {"filled_shells": {"In 5s": {"electrons_per_atom": 1.6, "centre_eV": -5.54, "lower_mark_eV": -6.1, "upper_mark_eV": -3.3}, "In 5p": {"electrons_per_atom": 3.9, "centre_eV": -1.41, "lower_mark_eV": -2.6, "upper_mark_eV": -0.7}, "Bi 6s": {"electrons_per_atom": 1.9, "centre_eV": -11.28, "lower_mark_eV": -11.3, "upper_mark_eV": -9.9}, "Bi 6p": {"electrons_per_atom": 4.8, "centre_eV": -2.83, "lower_mark_eV": -3.5, "upper_mark_eV": -1.5}}, "states_at_the_fermi_level_per_eV_per_atom": 0.55, "mean_states_per_eV_per_atom_in_ranges_from_the_fermi_level": {"−1.5 to 0 eV": 0.57, "−0.3 to 0 eV": 0.5, "0 to 0.3 eV": 0.56, "0 to 1.5 eV": 0.99}, "shares_at_the_fermi_level_percent": {"Ca 3d": 64, "In 5p": 8, "Bi 6p": 2, "In 5s": 1, "the rest": 25}, "states_at_the_fermi_level_per_eV_per_atom_of_its_element": {"Ca 3d": 0.48, "In 5s": 0.026, "In 5p": 0.24, "Bi 6s": 0.025, "Bi 6p": 0.13}}, "ground_state": {"method": "r²SCAN", "program": "our DFT code", "energy_above_hull_meV_per_atom": 59, "magnetic_order": "ferromagnetic", "kind_of_order_is_decided_in_this_method": false}, "notes_on_the_results": {"notes": ["Within 1.5 eV of the Fermi level the density of states, per eV and atom and averaged over about 0.1 eV, is highest (1.46) at the upper end of that range. Within 1.5 eV of the Fermi level it is lowest (0.22) at −0.60 eV.", "The remaining notes are on the crystal's structure and ground state.", "The magnetic order is undecided, since the lowest states are too close to rank with confidence. DFT often gives a metal weak moments that the real one lacks, so this one's may not be real."]}, "run_times": {"this_property": ["Our DFT code, r²SCAN single point with density of states, 4 runs (11 atoms, 1,521-point k-mesh for the density of states, spin-polarised): from 7.2 min (245 k-points) to 18 min (968 k-points) on 16 vCPUs (AMD EPYC), summing to 50 min.", "Of these, the runs added for the analysis of the shells (methods run: r²SCAN) used 6.5 vCPU-hours.", "Of these, the runs added for the analysis of the Fermi level (methods run: r²SCAN) used 7.0 vCPU-hours.", "A calculation may also rest on runs that weren't added for it."]}}